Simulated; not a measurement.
{"formula": "Cu6OF11", "space_group": "P1", "property": "a calculation that gave no result", "of": {"calculation": "a fit to the energies of spin orders", "settings": {"transition": "Curie"}}, "method": {"name": "a fit to the energies of spin orders, for the crystal as relaxed in r²SCAN", "program": "The DFT code for the ground state"}, "notes": ["The remaining notes are on the crystal's structure and ground state.", "r²SCAN can choose the wrong magnetic order, or give one to a crystal that really has none."], "caution": "The crystal's structure or ground state is in some doubt; see the notes after the results.", "structure": {"cell": {"a": 5.613, "b": 5.909, "c": 7.024, "alpha": 74.38, "beta": 72.2, "gamma": 66.95}, "sites": [["Cu", "1a", 0, 0, 0], ["Cu", "1a", 0.0078, 0.0143, 0.4876], ["Cu", "1a", 0.3151, 0.3839, 0.1505], ["Cu", "1a", 0.3309, 0.3501, 0.6534], ["Cu", "1a", 0.6752, 0.6735, 0.8266], ["Cu", "1a", 0.6922, 0.685, 0.3167], ["O", "1a", 0.0283, 0.6718, 0.1655], ["F", "1a", 0.0814, 0.1108, 0.1975], ["F", "1a", 0.2407, 0.2817, 0.4403], ["F", "1a", 0.3267, 0.7383, 0.4722], ["F", "1a", 0.3576, 0.9561, 0.8422], ["F", "1a", 0.4062, 0.4445, 0.8596], ["F", "1a", 0.5976, 0.5962, 0.1123], ["F", "1a", 0.631, 0.096, 0.135], ["F", "1a", 0.692, 0.295, 0.5039], ["F", "1a", 0.7617, 0.7626, 0.5412], ["F", "1a", 0.9238, 0.9267, 0.7806], ["F", "1a", 0.9769, 0.3708, 0.8176]], "relaxed_in": "r²SCAN", "starting_structure": "a calculated one from the Materials Project"}, "ground_state": {"method": "r²SCAN", "program": "dft", "energy_above_hull_meV_per_atom": 38, "magnetic_order": "ferrimagnetic", "kind_of_order_is_decided_in_this_method": false}, "notes_on_the_results": {"notes": ["The calculation in r²SCAN gave no ordering temperature. The couplings were to be fitted to the energies of collinear orders. 13 runs were made, in cells of up to 18 atoms, of which 7 are left out, for moments that changed their sizes or directions. The k-meshes have 100 points. That leaves too few to fix the couplings, so there are no values. Spins that turn over or change size with their order don't follow a Heisenberg model.", "The remaining notes are on the crystal's structure and ground state.", "The magnetic order is undecided, since the lowest states are too close to rank with confidence.", "Without a U, the gap in r²SCAN of a compound with moments on an open d shell can be several times too narrow."]}, "run_times": {"this_calculation": ["r²SCAN single point, 13 runs (18 atoms, 100 k-points, spin-polarised): 14 to 64 s each on 16 vCPUs, summing to 7.3 min."]}}